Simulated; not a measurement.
{"formula": "CdRhF6", "space_group": "R-3", "property": "Bader charges", "method": {"name": "r²SCAN, with Bader's analysis of the density", "program": "our DFT code", "known_error": "In our tests on over 100 crystals, our DFT code's and VASP's mean charges of an element differed by 0.01 e in the median, and by about 0.3 e at most, in perchlorates, where our DFT code's match a calculation with all the electrons."}, "notes": ["A Bader charge is not an oxidation state: in a salt it's usually smaller, and in an alloy it also counts how the atoms share the space.", "Our own script averages the atoms' charges, and gives any maximum of the density on a bond between two like atoms of a non-metal or metalloid to those atoms.", "The remaining notes are on the crystal's structure and ground state.", "r²SCAN can choose the wrong magnetic order, or give one to a crystal that really has none."], "caution": "The crystal's structure or ground state is in some doubt; see the notes after the results.", "values": {"mean_charges_e": {"Cd": 1.57, "Rh": 2.05, "F": -0.6}, "mean_basin_volumes_Å3": {"Cd": 14.3, "Rh": 10.4, "F": 14.1}}, "structure": {"cell": {"a": 5.123, "c": 14.452}, "sites": [["Cd", "3a", 0, 0, 0], ["Rh", "3b", 0, 0, 0.5], ["F", "18f", 0.0091, 0.3073, 0.4222]], "relaxed_in": "r²SCAN", "starting_structure": "a calculated one from the Materials Project"}, "ground_state": {"method": "r²SCAN", "program": "our DFT code", "energy_above_hull_meV_per_atom": 0, "magnetic_order": "ferromagnetic", "kind_of_order_is_decided_in_this_method": false}, "notes_on_the_results": {"notes": ["The remaining notes are on the crystal's structure and ground state.", "The magnetic order is undecided, since the lowest states are too close to rank with confidence.", "The gap depends on the order: in r²SCAN and on the same k-points, another state, with opposed spins and no net moment, has a gap that is 0.07 eV wider.", "Without a U, the gap in r²SCAN of a compound with moments on an open d shell can be several times too narrow.", "The ground state leaves out spin–orbit coupling, which is strong on Rh, and can change or remove the moments, and with them the order and any gap."]}, "run_times": {"this_property": ["Our DFT code, r²SCAN single point with Bader charges (8 atoms, 8×8×8 k-mesh, spin-polarised): 20 s on 16 vCPUs (AMD EPYC)."]}}